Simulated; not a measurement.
{"formula": "Zr5In6", "space_group": "Immm", "property": "plasma frequency and Fermi velocity", "method": {"name": "r²SCAN", "program": "The DFT code and BoltzTraP2 26.3.1", "known_error": "In our tests on 28 metals, its plasma frequencies missed the measured ones by 13% in the median and were mostly too high, most of all in the magnets Fe and FeSn, at 1.7 and 2.6 times the measured."}, "notes": ["BoltzTraP2 interpolated the bands from 408 irreducible k-points. The sums over the Fermi surface are at 300 K, without spin–orbit coupling. The plasma frequency is Drude's, unscreened. All electrons are taken to have one mean free path λ, which isn't calculated. Correlations that make electrons heavier are left out."], "caution": "The crystal's structure or ground state is in some doubt; see the notes after the results.", "values": {"plasma_frequency_eV": 2.65, "rms_fermi_velocity_1e5_m_per_s": 3.42, "resistivity_times_mean_free_path_1e-16_ohm_m2": 25.7, "lowest_plasma_frequency_eV": 1.9, "highest_plasma_frequency_eV": 3.28, "resistivity_times_mean_free_path_along_best_axis_1e-16_ohm_m2": 16.5, "resistivity_times_mean_free_path_along_worst_axis_1e-16_ohm_m2": 45.1}, "structure": {"cell": {"a": 4.85, "b": 7.353, "c": 14.051}, "sites": [["Zr", "2a", 0, 0, 0], ["Zr", "4i", 0, 0, 0.2958], ["Zr", "4j", 0.5, 0, 0.1476], ["In", "4h", 0, 0.197, 0.5], ["In", "8l", 0, 0.2881, 0.1484]], "relaxed_in": "r²SCAN", "starting_structure": "a calculated one from the Alexandria database"}, "ground_state": {"method": "r²SCAN", "program": "dft", "energy_above_hull_meV_per_atom": 101, "magnetic_order": "none", "kind_of_order_is_decided_in_this_method": false}, "notes_on_the_results": {"notes": ["The plasma frequency is 3.28 eV along a, 2.60 along c and 1.90 along b, with a root mean square of 2.65. On their own k-mesh, these sums have 0.52 states per eV and atom at the Fermi level.", "The resistivity times λ is 16.5 × 10⁻¹⁶ Ω m² along a, 29.6 along c and 45.1 along b, with a harmonic mean of 25.7.", "The remaining notes are on the crystal's structure and ground state.", "The magnetic order is undecided, since the lowest states are too close to rank with confidence."]}, "run_times": {"this_property": ["r²SCAN single point with band energies, 5 runs (11 atoms, 192 k-points): from 6 s (bands at 65 k-points) to 18 s (bands at 320 k-points) on 16 vCPUs (AMD EPYC), summing to 64 s.", "BoltzTraP2, band interpolation and Boltzmann transport, 3 runs (11 atoms, 6 bands): from 2 s (65 irreducible k-points) to 4 s (408 irreducible k-points) on 4 vCPUs (Intel Xeon), summing to 9 s.", "Together these used 18 vCPU-minutes."]}}